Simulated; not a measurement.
{"formula": "Sc(OH)3", "space_group": "R-3", "property": "Bader charges", "method": {"name": "r²SCAN, with Bader's analysis of the density", "program": "our DFT code", "known_error": "In our tests on over 100 crystals, our DFT code's and VASP's mean charges of an element differed by 0.01 e in the median, and by about 0.3 e at most, in perchlorates, where our DFT code's match a calculation with all the electrons."}, "notes": ["A Bader charge is not an oxidation state: in a salt it's usually smaller, and in an alloy it also counts how the atoms share the space.", "Our own script averages the atoms' charges, and gives any maximum of the density on a bond between two like atoms of a non-metal or metalloid to those atoms.", "The remaining notes are on the crystal's structure and ground state.", "The gap in r²SCAN is typically 20 to 30% too narrow, by our tests."], "values": {"mean_charges_e": {"Sc": 2.18, "O": -1.33, "H": 0.61}, "mean_basin_volumes_Å3": {"Sc": 8.5, "O": 15.4, "H": 1.7}}, "structure": {"cell": {"a": 11.159, "c": 6.752}, "sites": [["Sc", "3a", 0, 0, 0], ["Sc", "9e", 0.5, 0, 0], ["O", "18f", 0.0106, 0.161, 0.1797], ["O", "18f", 0.0508, 0.2744, 0.5979], ["H", "18f", 0.0242, 0.6005, 0.6515], ["H", "18f", 0.0723, 0.8829, 0.735]], "relaxed_in": "r²SCAN", "starting_structure": "a calculated one from the Materials Project"}, "ground_state": {"method": "r²SCAN", "program": "our DFT code", "energy_above_hull_meV_per_atom": 0, "magnetic_order": "none"}, "run_times": {"this_property": ["Our DFT code, r²SCAN single point with Bader charges (28 atoms, 200 k-points): 6 s on 16 vCPUs (AMD EPYC)."]}}